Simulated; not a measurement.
{"formula": "Ti4Cu2In5", "space_group": "P2/m", "property": "orbital make-up of the electronic states", "method": {"name": "r²SCAN, with Löwdin's projections of the states", "program": "our DFT code", "known_error": "In our tests on 61 crystals, our DFT code and VASP agreed within 0.05 eV on a centre and 1 point on a share nine times in ten, but another choice of orbitals often changes a share by 10 to 60% of itself, and typically moves a centre by 0.1 eV, or by 0.3 for an early metal's d and 0.7 for a metal's p."}, "notes": ["Our DFT code projects the states on free atoms' orbitals, made orthogonal by Löwdin's method, and our own script averages over energy, so counts and shares are approximate.", "A shell's centre is the mean energy of the middle 80% of its filled states, over all its element's atoms, and its marks are the means around their 10% and 90% points. Its count includes its share of the bonds, so a formally empty shell has one too.", "Energies are from the Fermi level, and states are counted down to −12 eV, or −17 for Ti 3d, In 5s and In 5p. A shell may have gaps between its marks, so its centre is a mean and needn't be a level. Weight in a distant band can pull a mark far out, and the centre too.", "Densities of states are of both spins, and are converged to about 5%, except beside narrow peaks and in dips. Those at the Fermi level are averaged over about 0.1 eV, so beside a steep edge they take in its tail.", "The rest of the states lies in shells that aren't named, such as most elements' outer s, or in no orbital, as between the atoms. Most metals' empty p shells aren't projected on, so their neighbours' counts and shares take in part of that weight.", "These states are calculated without spin–orbit coupling, which would split In 5p.", "The remaining notes are on the crystal's structure and ground state.", "r²SCAN can give a metal moments that are too large, or that the real one lacks, and can choose the wrong order."], "structure": {"cell": {"a": 7.317, "b": 3.073, "c": 8.986, "beta": 94.08}, "sites": [["Ti", "2m", 0.2876, 0, 0.5668], ["Ti", "2m", 0.3078, 0, 0.1464], ["Cu", "2n", 0.4257, 0.5, 0.3707], ["In", "1b", 0, 0.5, 0], ["In", "2n", 0.0425, 0.5, 0.3333], ["In", "2n", 0.3497, 0.5, 0.8589]], "relaxed_in": "r²SCAN", "starting_structure": "a calculated one from the Alexandria database"}, "values": {"filled_shells": {"Ti 3d": {"electrons_per_atom": 3.0, "centre_eV": -1.55, "lower_mark_eV": -4.5, "upper_mark_eV": -0.3}, "Cu 3d": {"electrons_per_atom": 9.6, "centre_eV": -3.74, "lower_mark_eV": -4.5, "upper_mark_eV": -2.8}, "In 5s": {"electrons_per_atom": 1.1, "centre_eV": -6.06, "lower_mark_eV": -8.9, "upper_mark_eV": -2.4}, "In 5p": {"electrons_per_atom": 2.3, "centre_eV": -3.22, "lower_mark_eV": -7.3, "upper_mark_eV": -0.8}}, "states_at_the_fermi_level_per_eV_per_atom": 0.41, "mean_states_per_eV_per_atom_in_ranges_from_the_fermi_level": {"−1.5 to 0 eV": 0.68, "−0.3 to 0 eV": 0.53, "0 to 0.3 eV": 0.5, "0 to 1.5 eV": 0.99}, "shares_at_the_fermi_level_percent": {"Ti 3d": 71, "In 5p": 15, "Cu 3d": 5, "In 5s": 2, "the rest": 6}, "states_at_the_fermi_level_per_eV_per_atom_of_its_element": {"Ti 3d": 0.81, "Cu 3d": 0.11, "In 5s": 0.019, "In 5p": 0.14}}, "ground_state": {"method": "r²SCAN", "program": "our DFT code", "energy_above_hull_meV_per_atom": 41, "magnetic_order": "antiferromagnetic"}, "notes_on_the_results": {"notes": ["Within 1.5 eV of the Fermi level the density of states, per eV and atom and averaged over about 0.1 eV, is highest (1.42) at +1.20 eV. Within 1.5 eV of the Fermi level it is lowest (0.41) at the Fermi level."]}, "run_times": {"this_property": ["Our DFT code, r²SCAN single point with density of states (11 atoms, 240 k-points, 1,512-point k-mesh for the density of states, spin-polarised): 3.5 min on 16 vCPUs (AMD EPYC)."]}}